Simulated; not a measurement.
{"formula": "Ti4Mo2C3Sb3", "space_group": "C2/c", "property": "orbital make-up of the electronic states", "method": {"name": "r²SCAN, with Löwdin's projections of the states", "program": "our DFT code", "known_error": "In our tests on 61 crystals, our DFT code and VASP agreed within 0.05 eV on a centre and 1 point on a share nine times in ten, but another choice of orbitals often changes a share by 10 to 60% of itself, and typically moves a centre by 0.1 eV, or by 0.3 for an early metal's d and 0.7 for a metal's p."}, "notes": ["Our DFT code projects the states on free atoms' orbitals, made orthogonal by Löwdin's method, and our own script averages over energy, so counts and shares are approximate.", "A shell's centre is the mean energy of the middle 80% of its filled states, over all its element's atoms, and its marks are the means around their 10% and 90% points. Its count includes its share of the bonds, so a formally empty shell has one too.", "Energies are from the Fermi level, and states are counted down to −17 eV. A shell may have gaps between its marks, so its centre is a mean and needn't be a level. Weight in a distant band can pull a mark far out, and the centre too.", "Densities of states are of both spins, and are converged to about 5%, except beside narrow peaks and in dips. Those at the Fermi level are averaged over about 0.1 eV, so beside a steep edge they take in its tail.", "The rest of the states lies in shells that aren't named, such as most elements' outer s, or in no orbital, as between the atoms. Most metals' empty p shells aren't projected on, so their neighbours' counts and shares take in part of that weight.", "These states are calculated without spin–orbit coupling, which would split Sb 5p."], "structure": {"cell": {"a": 9.842, "b": 5.696, "c": 13.133, "beta": 104.37}, "sites": [["Ti", "8f", 0.1112, 0.0832, 0.0845], ["Ti", "8f", 0.2218, 0.0836, 0.4155], ["Mo", "8f", 0.0599, 0.4147, 0.9237], ["C", "4c", 0.25, 0.25, 0], ["C", "8f", 0.0853, 0.2436, 0.4998], ["Sb", "4e", 0, 0.909, 0.25], ["Sb", "8f", 0.1642, 0.4193, 0.2514]], "relaxed_in": "r²SCAN", "starting_structure": "a calculated one from the Open Quantum Materials Database"}, "values": {"filled_shells": {"Ti 3d": {"electrons_per_atom": 2.9, "centre_eV": -2.7, "lower_mark_eV": -7.1, "upper_mark_eV": -0.4}, "Mo 4d": {"electrons_per_atom": 5.2, "centre_eV": -3.37, "lower_mark_eV": null, "upper_mark_eV": -0.7}, "C 2p": {"electrons_per_atom": 3.3, "centre_eV": -4.21, "lower_mark_eV": -5.8, "upper_mark_eV": -2.6}, "Sb 5s": {"electrons_per_atom": 1.6, "centre_eV": -10.14, "lower_mark_eV": -12.4, "upper_mark_eV": -5.6}, "Sb 5p": {"electrons_per_atom": 3.5, "centre_eV": -3.88, "lower_mark_eV": null, "upper_mark_eV": -1.0}}, "states_at_the_fermi_level_per_eV_per_atom": 0.45, "mean_states_per_eV_per_atom_in_ranges_from_the_fermi_level": {"−1.5 to 0 eV": 0.46, "−0.3 to 0 eV": 0.41, "0 to 0.3 eV": 0.5, "0 to 1.5 eV": 0.68}, "shares_at_the_fermi_level_percent": {"Ti 3d": 44, "Mo 4d": 31, "Sb 5p": 15, "C 2p": 5, "Sb 5s": 1, "the rest": 4}, "states_at_the_fermi_level_per_eV_per_atom_of_its_element": {"Ti 3d": 0.59, "Mo 4d": 0.83, "C 2p": 0.093, "Sb 5s": 0.019, "Sb 5p": 0.27}}, "ground_state": {"method": "r²SCAN", "program": "our DFT code", "energy_above_hull_meV_per_atom": 57, "magnetic_order": "none"}, "notes_on_the_results": {"notes": ["Part of Mo 4d lies far down, among the s bands, which pull its lower mark down to −7.7 eV, so that isn't given as a value.", "Part of Sb 5p lies far down, among the s bands, which pull its lower mark down to −7.4 eV, so that isn't given as a value.", "Within 1.5 eV of the Fermi level the density of states, per eV and atom and averaged over about 0.1 eV, is highest (0.97) at the upper end of that range. Within 1.5 eV of the Fermi level it is lowest (0.27) at −1.40 eV."]}, "run_times": {"this_property": ["Our DFT code, r²SCAN single point with density of states (24 atoms, 147 k-points, 1,176-point k-mesh for the density of states): 3.0 min on 16 vCPUs (Intel Xeon)."]}}